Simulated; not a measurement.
{"formula": "NbCo", "space_group": "Cmcm", "property": "magnetic moments under pressure", "method": {"name": "r²SCAN, from cells of slightly less and more volume with the shape and atoms relaxed, at 0 K", "program": "dft", "known_error": "In our tests of r²SCAN on three strongly magnetic metals, the net moment's fall with pressure was within 12% of the measured one in two of them, but three times too small in YFe₂, and in 29 crystals whose d ln m/d ln V was 1 or more, another meta-GGA found no magnetic order in half, and typically differed by a factor of two in the rest."}, "notes": ["The remaining notes are on the crystal's structure and ground state.", "r²SCAN puts the magnetic metals Cr, Fe and Co too low in energy beside many of their compounds, so one that has been made can seem unstable, most of all where that element is among its competing phases.", "r²SCAN can give a metal moments that are too large, or that the real one lacks, and can choose the wrong order."], "structure": {"cell": {"a": 2.975, "b": 9.523, "c": 4.054}, "sites": [["Nb", "4c", 0, 0.1424, 0.25], ["Co", "4c", 0, 0.4124, 0.25]], "relaxed_in": "r²SCAN", "starting_structure": "a calculated one from the Alexandria database"}, "values": {"log_moment_slope_with_log_volume": 3.94, "hydrostatic_bulk_modulus_GPa": 190}, "ground_state": {"method": "r²SCAN", "program": "dft", "energy_above_hull_meV_per_atom": 69, "magnetic_order": "antiferromagnetic"}, "notes_on_the_results": {"notes": ["With 2% less and more volume (steps of 0.02 in ln V), and the shape and atoms relaxed, in the same magnetic order, the pressure changes by +3.98 and −3.63 GPa, which is a bulk modulus of 190 GPa. Each 1% of volume changes a by 0.40%, b by 0.32% and c by 0.28%.", "The integral of the spin density's size, which is 0.60 μB per atom, changes by −7.96% when squeezed and by +7.81% when stretched, so d ln m/d ln V is 3.94.", "The remaining notes are on the crystal's structure and ground state.", "The crystal lies 69 meV per atom above another structure of this formula, one built by analogy with a form of NbRh, in space group Pm-3m."]}, "run_times": {"this_property": ["r²SCAN relaxation in a fixed cell, 8 runs (4 atoms, 3,600 k-points, spin-polarised): from 19 s (1 step) to 49 s (4 steps) on 16 vCPUs, summing to 4.7 min."]}}